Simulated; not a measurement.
{"material": "amorphous SiO₂/largely crystalline HfO₂ with an oxide layer of 75% Pm and 25% Pb", "family": "dipole layers between amorphous silica and largely crystalline hafnia", "design": {"dopant": "Pm", "codopant": "Pb", "share": 25}, "added_cations_1e14_per_cm2": {"Pb": 1.81, "Pm": 5.44}, "method": "Learned potentials made this structure. NEP89 quenched the two films, and PET-MAD relaxed them, and then, with every mass set to 25 u, melted the middle of the stack at 5000 K, held it at 3200 K for 4.5 ps, cooled it to 1400 K in 9 ps and then to 100 K, and relaxed it. r²SCAN in our DFT code at 500 eV (PAW, Γ point, dipole correction) then relaxed it for up to 12 steps, towards 0.12 eV/Å. Atoms tagged 0 stayed where the potentials put them, and those tagged 2 moved as one body. The undoped stacks' and crystalline oxides' values were calculated beforehand in our DFT code, with the same PAW files. A threshold shift is the vacuum step of a blank, which is the same stack with a layer of HfO₂, less this stack's. The learned potential is poor for open 4f shells, so it melted La in place of Pm, and only the DFT relaxation tells the two apart. There Pm is trivalent, with its 4f electrons held in the core, so their levels are left out of the gap.", "check_against_measurements": "This method missed its check: for six elements, differences between mean shifts were 0.32 V off, where 0.25 was allowed and predicting no change gives 0.44. That supports a large change's direction, and not its size. The other quantities are unchecked. No measured shift was compared for Pb. No measured shift was compared for Pm.", "limits": "There is no silicon channel, gate metal or fixed charge, and the layer was put at the interface by hand. The potentials have no explicit long-range electrostatics. PET-MAD's energies favour large dipoles more than r²SCAN's do, so it probably exaggerates differences between layers. The slab's free faces can set its gap. The melt's height is fixed by an assumed volume for each oxide, which the added thickness mostly repeats.", "note": "This is one small glass. Its step scatters from glass to glass by 0.6 to 1.2 V, depending on the layer, so only the mean of many is a prediction. A state's shares are as our DFT code divides it among the atoms, and another division would give other shares.", "caution": "Some of these results are doubtful; see the notes after them.", "zero_of_the_shifts": "The blank only adds HfO₂ to HfO₂, which should shift nothing, yet its vacuum step lies 0.26 ± 0.05 V from that of the stack with no layer, for an unknown cause. So the zero of these shifts is unsure by about that much, and those from the blank were mostly more negative than the measured ones.", "threshold_shift_of_all_cells_V": {"mean": -0.621, "standard_error": 0.069, "cells": 128, "mean_from_the_stack_with_no_layer": -0.356}, "r2SCAN": {"vacuum_step_hafnia_less_silica_eV": -1.717, "slab_gap_eV": 3.834, "highest_filled_state_shares": {"O": 0.94, "Si": 0.02, "Hf": 0.0, "Pm": 0.02, "Pb": 0.01}, "lowest_empty_state_shares": {"O": 0.4, "Si": 0.0, "Hf": 0.6, "Pm": 0.0, "Pb": 0.0}, "threshold_shift_V": 0.133, "largest_force_left_eV_per_angstrom": 0.18, "dopants": {"Pb": {"effective_coordination_number": 3.4, "oxygen_bond_angstrom": 2.371, "share_of_its_oxygens_on_Si": 0.5, "share_of_its_oxygens_on_Hf": 0.38}, "Pm": {"effective_coordination_number": 5.2, "oxygen_bond_angstrom": 2.357, "share_of_its_oxygens_on_Si": 0.7, "share_of_its_oxygens_on_Hf": 0.35}}, "Si_O_Si_bridges": 38, "oxygens_on_one_Si": 20, "O_O_bonds": 0}, "structure_from_the_learned_potentials": {"cell_angstrom": [10.5, 10.5, 29.0], "elements": "O O Si O O O O Si O O O Si O O O Si O Si Si O O O O O O O Si O Si Si O O O Si O O Si O Si O Si O O O O Si O O Si O Si O O O O Si O O Si O O Si Si O O Si Si O Si Si O O O Hf O Hf O Hf Hf Hf Hf Hf O O O O O Hf O O O O O O O Hf O Hf O Hf O Hf O O Hf O Hf O Hf O O O Hf O O O O Hf O O O O O Hf O Hf Hf O O O Hf O Hf O O O O Hf O Hf O O O O Pm Pb O O O O Pm O Pb O Pm Pm O O O O Pm O Pm", "tags": "0111011001111001111101001101100101010000011001100000110001111011000011011112221212222212111212112221222111221211112221221212112112111111222221211111111111111111111", "positions_angstrom": [[8.967, 6.445, 8.052], [6.8, 1.557, 15.35], [2.06, 3.62, 17.394], [4.797, 6.969, 9.434], [9.405, 0.626, 7.938], [0.07, 4.219, 12.416], [9.266, 4.956, 10.193], [9.169, 3.607, 6.183], [5.308, 5.463, 5.224], [3.061, 2.827, 16.487], [7.518, 8.394, 12.484], [6.621, 8.429, 11.137], [4.957, 6.276, 14.234], [7.286, 8.563, 7.815], [1.901, 3.538, 7.465], [3.664, 6.842, 15.042], [8.677, 0.186, 10.537], [2.047, 4.335, 8.839], [9.846, 10.421, 9.379], [3.325, 9.286, 9.661], [4.008, 9.13, 7.304], [3.684, 4.672, 9.034], [6.119, 5.39, 7.656], [0.86, 5.498, 8.725], [6.244, 9.838, 10.387], [7.76, 0.898, 12.85], [3.455, 10.267, 8.3], [0.659, 0.391, 10.156], [4.341, 1.092, 13.06], [6.698, 5.622, 6.105], [3.082, 10.198, 5.142], [10.024, 6.999, 13.645], [2.336, 0.606, 7.476], [6.937, 0.412, 14.213], [7.866, 4.524, 5.758], [5.085, 2.543, 13.286], [9.377, 0.523, 6.311], [7.292, 7.122, 5.749], [1.704, 3.716, 5.862], [3.676, 7.601, 5.009], [1.979, 0.696, 5.881], [2.808, 1.026, 13.487], [5.074, 8.036, 11.552], [3.804, 6.419, 7.189], [4.608, 0.813, 8.822], [3.859, 7.906, 10.42], [6.549, 1.828, 10.537], [8.884, 2.026, 5.858], [8.414, 7.812, 8.726], [9.402, 3.874, 7.768], [4.685, 5.792, 8.38], [0.396, 0.261, 5.733], [1.739, 3.371, 10.042], [2.629, 7.136, 11.069], [2.661, 4.949, 5.299], [9.754, 5.168, 8.673], [0.123, 4.007, 5.5], [2.936, 4.028, 12.486], [7.942, 1.399, 11.303], [7.887, 4.842, 12.466], [7.537, 7.552, 10.091], [7.172, 8.71, 6.181], [9.135, 4.249, 11.66], [4.273, 0.957, 11.395], [8.358, 9.813, 5.812], [4.127, 9.036, 5.688], [3.829, 6.07, 5.606], [2.122, 2.226, 5.305], [5.508, 7.649, 17.385], [5.389, 0.682, 10.243], [5.762, 9.239, 5.515], [9.67, 8.797, 9.077], [8.386, 3.058, 17.675], [6.968, 1.51, 17.349], [0.305, 4.431, 20.362], [3.79, 9.487, 22.457], [0.288, 5.606, 23.936], [2.037, 1.65, 23.56], [2.05, 8.494, 19.396], [7.285, 4.243, 22.467], [5.567, 6.436, 20.043], [2.038, 6.902, 23.565], [9.028, 5.653, 21.985], [7.29, 8.051, 23.991], [9.026, 0.402, 21.973], [0.288, 8.048, 23.987], [4.041, 1.621, 19.891], [0.287, 4.24, 22.462], [3.576, 9.648, 20.369], [7.336, 7.108, 20.381], [10.256, 1.531, 19.575], [5.54, 8.372, 22.176], [8.683, 6.588, 16.369], [2.037, 5.652, 21.981], [1.711, 7.998, 17.506], [7.483, 4.887, 17.34], [7.285, 2.798, 23.989], [7.287, 9.489, 22.457], [9.034, 3.126, 22.173], [9.224, 6.676, 20.009], [9.037, 8.372, 22.173], [0.286, 9.488, 22.458], [7.282, 0.356, 23.931], [0.782, 6.952, 19.889], [8.598, 8.741, 16.735], [0.437, 9.604, 20.357], [9.033, 1.652, 23.559], [5.536, 3.126, 22.175], [2.075, 1.096, 19.9], [5.539, 5.655, 21.983], [10.307, 8.881, 15.675], [3.435, 6.965, 19.881], [10.086, 3.353, 18.755], [5.468, 0.281, 17.723], [3.789, 0.353, 23.93], [2.039, 3.123, 22.17], [0.288, 2.796, 23.982], [9.092, 10.308, 19.673], [5.535, 0.403, 21.971], [3.788, 8.047, 23.987], [6.752, 4.53, 20.143], [2.038, 8.373, 22.173], [7.284, 9.744, 20.369], [5.539, 6.902, 23.569], [7.943, 9.76, 14.82], [5.448, 3.106, 19.605], [5.535, 1.649, 23.56], [9.166, 8.362, 18.718], [3.954, 4.435, 20.331], [0.279, 0.355, 23.929], [5.424, 10.379, 19.65], [6.905, 4.659, 15.509], [2.165, 5.37, 19.855], [5.368, 8.342, 18.846], [1.827, 2.927, 18.899], [2.054, 10.408, 18.416], [7.284, 5.606, 23.947], [9.036, 6.903, 23.569], [3.784, 2.795, 23.989], [3.788, 4.239, 22.464], [2.035, 0.4, 21.977], [9.113, 5.307, 18.621], [3.787, 5.605, 23.939], [2.379, 5.164, 17.856], [1.678, 5.919, 12.701], [4.875, 4.083, 11.579], [5.42, 0.02, 13.712], [6.661, 8.223, 16.465], [5.895, 6.106, 17.967], [4.18, 7.501, 16.473], [0.638, 6.492, 16.178], [5.803, 3.35, 17.639], [2.109, 9.747, 16.049], [8.968, 2.633, 11.322], [4.666, 3.801, 15.218], [1.411, 2.162, 11.757], [2.513, 7.85, 14.486], [2.728, 5.478, 15.18], [0.48, 3.766, 16.961], [8.465, 0.118, 17.715], [7.432, 6.394, 14.072], [6.761, 1.611, 19.529], [9.643, 9.052, 13.269]]}, "structure_after_r2SCAN": {"cell_angstrom": [10.5, 10.5, 29.0], "elements": "O O Si O O O O Si O O O Si O O O Si O Si Si O O O O O O O Si O Si Si O O O Si O O Si O Si O Si O O O O Si O O Si O Si O O O O Si O O Si O O Si Si O O Si Si O Si Si O O O Hf O Hf O Hf Hf Hf Hf Hf O O O O O Hf O O O O O O O Hf O Hf O Hf O Hf O O Hf O Hf O Hf O O O Hf O O O O Hf O O O O O Hf O Hf Hf O O O Hf O Hf O O O O Hf O Hf O O O O Pm Pb O O O O Pm O Pb O Pm Pm O O O O Pm O Pm", "tags": "0111011001111001111101001101100101010000011001100000110001111011000011011112221212222212111212112221222111221211112221221212112112111111222221211111111111111111111", "positions_angstrom": [[8.967, 6.445, 8.052], [6.463, 1.645, 15.174], [1.209, 3.882, 17.051], [4.797, 7.0, 9.39], [9.405, 0.626, 7.938], [-0.08, 4.29, 12.389], [9.195, 4.974, 10.172], [9.169, 3.607, 6.183], [5.308, 5.463, 5.224], [2.21, 3.194, 16.064], [7.335, 8.337, 12.492], [6.507, 8.428, 11.106], [4.496, 6.542, 14.135], [7.286, 8.563, 7.815], [1.901, 3.538, 7.465], [3.16, 7.281, 14.686], [8.594, 0.202, 10.527], [2.056, 4.34, 8.844], [9.791, 10.45, 9.396], [3.265, 9.283, 9.647], [4.008, 9.13, 7.304], [3.694, 4.66, 8.982], [6.119, 5.39, 7.656], [0.86, 5.498, 8.725], [6.15, 9.898, 10.489], [7.496, 0.962, 12.744], [3.455, 10.267, 8.3], [0.55, 0.524, 10.194], [4.02, 1.229, 12.962], [6.698, 5.622, 6.105], [3.082, 10.198, 5.142], [9.843, 7.027, 13.607], [2.336, 0.606, 7.476], [6.58, 0.514, 14.047], [7.866, 4.524, 5.758], [4.674, 2.67, 13.347], [9.377, 0.523, 6.311], [7.292, 7.122, 5.749], [1.704, 3.716, 5.862], [3.676, 7.601, 5.009], [1.979, 0.696, 5.881], [2.441, 1.139, 13.209], [4.972, 8.004, 11.517], [3.804, 6.419, 7.189], [4.608, 0.813, 8.822], [3.781, 7.871, 10.366], [6.51, 1.904, 10.408], [8.884, 2.026, 5.858], [8.414, 7.812, 8.726], [9.402, 3.874, 7.768], [4.685, 5.792, 8.38], [0.396, 0.261, 5.733], [1.878, 3.455, 10.141], [2.568, 6.996, 10.897], [2.661, 4.949, 5.299], [9.754, 5.168, 8.673], [0.123, 4.007, 5.5], [2.697, 4.295, 12.757], [7.838, 1.444, 11.23], [7.725, 4.904, 12.425], [7.5, 7.602, 10.082], [7.172, 8.71, 6.181], [8.98, 4.306, 11.652], [4.182, 1.168, 11.309], [8.358, 9.813, 5.812], [4.127, 9.036, 5.688], [3.829, 6.07, 5.606], [2.122, 2.226, 5.305], [4.776, 8.027, 17.137], [5.338, 0.76, 10.248], [5.762, 9.239, 5.515], [9.66, 8.815, 9.107], [7.534, 3.252, 17.537], [6.181, 1.714, 17.107], [-0.527, 4.684, 20.076], [2.93, 9.76, 22.185], [-0.572, 5.878, 23.665], [1.177, 1.923, 23.288], [1.229, 8.741, 19.137], [6.425, 4.516, 22.195], [4.72, 6.718, 19.753], [1.178, 7.175, 23.293], [8.168, 5.926, 21.713], [6.43, 8.323, 23.719], [8.166, 0.675, 21.702], [-0.572, 8.321, 23.715], [3.124, 1.864, 19.601], [-0.572, 4.512, 22.19], [2.711, 9.91, 20.11], [6.495, 7.366, 20.114], [9.423, 1.82, 19.347], [4.681, 8.645, 21.904], [8.073, 6.928, 15.998], [1.177, 5.925, 21.709], [1.098, 8.167, 17.276], [6.536, 5.026, 17.214], [6.425, 3.07, 23.717], [6.427, 9.762, 22.185], [8.174, 3.399, 21.901], [8.383, 6.931, 19.729], [8.177, 8.645, 21.901], [-0.573, 9.76, 22.186], [6.422, 0.628, 23.659], [-0.061, 7.226, 19.653], [7.993, 8.954, 16.507], [-0.363, 9.927, 20.095], [8.173, 1.925, 23.287], [4.676, 3.399, 21.903], [1.132, 1.318, 19.606], [4.679, 5.927, 21.711], [9.821, 9.073, 15.513], [2.598, 7.218, 19.668], [9.272, 3.628, 18.454], [4.621, 0.548, 17.465], [2.929, 0.626, 23.658], [1.179, 3.396, 21.898], [-0.572, 3.069, 23.71], [8.25, 10.58, 19.433], [4.675, 0.676, 21.699], [2.928, 8.32, 23.715], [5.796, 4.833, 19.694], [1.178, 8.646, 21.901], [6.429, 10.016, 20.106], [4.679, 7.174, 23.298], [7.524, 9.834, 14.651], [4.5, 3.326, 19.288], [4.676, 1.921, 23.288], [8.406, 8.628, 18.534], [3.049, 4.661, 20.079], [-0.58, 0.628, 23.658], [4.554, 10.651, 19.396], [6.193, 4.828, 15.346], [1.323, 5.655, 19.578], [4.498, 8.629, 18.618], [0.953, 3.111, 18.504], [1.198, 10.642, 18.117], [6.424, 5.879, 23.675], [8.177, 7.176, 23.297], [2.924, 3.068, 23.717], [2.928, 4.512, 22.192], [1.175, 0.673, 21.705], [8.232, 5.562, 18.346], [2.928, 5.878, 23.667], [1.547, 5.403, 17.584], [1.363, 6.124, 12.568], [4.445, 4.121, 11.502], [5.067, 0.104, 13.57], [6.042, 8.604, 16.41], [5.021, 6.439, 17.64], [3.529, 8.073, 16.101], [-0.011, 6.708, 15.886], [4.934, 3.564, 17.336], [1.618, 9.956, 15.877], [8.898, 2.656, 11.338], [3.842, 4.214, 14.873], [1.065, 2.268, 11.728], [2.157, 8.238, 13.873], [2.131, 5.981, 14.932], [-0.373, 4.11, 16.632], [7.69, 0.372, 17.51], [6.992, 6.424, 13.95], [5.856, 1.89, 19.309], [9.32, 9.108, 13.283]]}, "notes_on_the_results": {"known_limit": "Where our DFT code holds a lanthanide's 4f shell in the core, it uses pslibrary's PAW files with an added f projector. That projector was set by agreement with VASP, so a repeat in VASP isn't wholly independent. "}, "run_times": ["melt and quench of 2 cells with the learned potential PET-MAD, 64 runs (163 atoms): 2,333 to 4,987 s each on 4 vCPUs (AMD EPYC, Intel Xeon).", "r²SCAN relaxation in our DFT code, 128 runs (163 atoms): 156 to 1,598 s each on 16 vCPUs (AMD EPYC, Intel Xeon).", "HSE06 single point in our DFT code, 4 runs (163 atoms): 1,265 to 1,348 s each on 16 vCPUs (AMD EPYC, Intel Xeon)."]}